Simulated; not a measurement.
{"formula": "La5In4Ge", "space_group": "P4/mmm", "property": "plasma frequency and Fermi velocity", "method": {"name": "r²SCAN", "program": "The DFT code and BoltzTraP2 26.3.1", "known_error": "In our tests on 28 metals, its plasma frequencies missed the measured ones by 13% in the median and were mostly too high, most of all in the magnets Fe and FeSn, at 1.7 and 2.6 times the measured."}, "notes": ["BoltzTraP2 interpolated the bands from 200 irreducible k-points. The sums over the Fermi surface are at 300 K, without spin–orbit coupling. The plasma frequency is Drude's, unscreened. All electrons are taken to have one mean free path λ, which isn't calculated. Correlations that make electrons heavier are left out."], "structure": {"cell": {"a": 3.982, "c": 18.873}, "sites": [["La", "1a", 0, 0, 0], ["La", "2g", 0, 0, 0.2074], ["La", "2g", 0, 0, 0.4178], ["In", "2h", 0.5, 0.5, 0.1034], ["In", "2h", 0.5, 0.5, 0.3099], ["Ge", "1d", 0.5, 0.5, 0.5]], "relaxed_in": "r²SCAN", "starting_structure": "a calculated one from the Alexandria database"}, "values": {"plasma_frequency_eV": 3.03, "rms_fermi_velocity_1e5_m_per_s": 4.6, "resistivity_times_mean_free_path_1e-16_ohm_m2": 30.2, "lowest_plasma_frequency_eV": 2.97, "highest_plasma_frequency_eV": 3.06, "resistivity_times_mean_free_path_along_best_axis_1e-16_ohm_m2": 26.6, "resistivity_times_mean_free_path_along_worst_axis_1e-16_ohm_m2": 41.5}, "ground_state": {"method": "r²SCAN", "program": "dft", "energy_above_hull_meV_per_atom": 61, "magnetic_order": "none"}, "notes_on_the_results": {"notes": ["The plasma frequency is 3.06 eV in the ab plane and 2.97 along c, with a root mean square of 3.03. On their own k-mesh, these sums have 0.50 states per eV and atom at the Fermi level.", "The resistivity times λ is 26.6 × 10⁻¹⁶ Ω m² in the ab plane and 41.5 along c, with a harmonic mean of 30.2."]}, "run_times": {"this_property": ["r²SCAN single point with band energies (10 atoms, 196 k-points, bands at 40 k-points): 26 s on 4 vCPUs (AMD EPYC).", "r²SCAN single point with band energies, 4 runs (10 atoms, 196 k-points): from 12 s (bands at 84 k-points) to 29 s (bands at 320 k-points) on 16 vCPUs (AMD EPYC), summing to 80 s.", "BoltzTraP2, band interpolation and Boltzmann transport, 3 runs (10 atoms, 11 bands): from 4 s (40 irreducible k-points) to 6 s (200 irreducible k-points) on 4 vCPUs (Intel Xeon), summing to 15 s.", "Together these used 24 vCPU-minutes."]}}